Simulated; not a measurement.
{"formula": "MgTi2(PO4)3", "space_group": "R-3c", "property": "band gap and magnetic moments under pressure", "method": {"name": "r²SCAN+U (U = 1.4 eV on Ti), from cells of slightly less and more volume with the shape and atoms relaxed, at 0 K", "program": "dft", "known_error": "In our tests of r²SCAN on nine mostly stiff crystals without moments, the gap's dE/d ln V was on average 1.0 eV from the measured one and its dE/dP 7 meV per GPa, though a soft crystal's error per GPa can be many times that, and those tests say nothing of a magnet's slopes."}, "notes": ["The remaining notes are on the crystal's structure and ground state.", "r²SCAN+U can choose the wrong magnetic order, or give one to a crystal that really has none.", "A U can give moments to a compound with one d electron that really has none, as it does the metal SrVO₃, and VO₂, whose ions really pair."], "caution": "Some of these results are doubtful; see the notes after them.", "structure": {"cell": {"a": 8.599, "c": 20.505}, "sites": [["Mg", "6b", 0, 0, 0], ["Ti", "12c", 0, 0, 0.144], ["P", "18e", 0.2962, 0, 0.25], ["O", "36f", 0.0086, 0.1984, 0.3107], ["O", "36f", 0.0165, 0.1828, 0.9252]], "relaxed_in": "r²SCAN+U (U = 1.4 eV on Ti)", "starting_structure": "a calculated one from the Materials Project"}, "values": {"gap_slope_with_pressure_meV_per_GPa": -0.7, "gap_slope_with_log_volume_eV": 0.09, "least_direct_gap_slope_with_log_volume_eV": 0.09, "log_moment_slope_with_log_volume": 0.45, "hydrostatic_bulk_modulus_GPa": 134}, "ground_state": {"method": "r²SCAN+U", "program": "dft", "energy_above_hull_meV_per_atom": 11, "band_gap_eV": 0.25, "magnetic_order": "ferromagnetic", "kind_of_order_is_decided_in_this_method": false}, "notes_on_the_results": {"notes": ["With 1% less and more volume (steps of 0.01 in ln V), and the shape and atoms relaxed, in the same magnetic order, the pressure changes by +1.37 and −1.30 GPa, which is a bulk modulus of 134 GPa. Each 1% of volume changes a by 0.26% and c by 0.48%.", "The r²SCAN+U gap changes by −1 meV when squeezed and by +1 meV when stretched, so dE/d ln V is 0.09 eV and dE/dP is −0.7 meV per GPa.", "The gap stays direct, so the least direct gap has nearly the same slope.", "The integral of the spin density's size, which is 0.07 μB per atom, changes by −0.44% when squeezed and by +0.45% when stretched, so d ln m/d ln V is 0.45. The net moment doesn't change.", "A slope of under 1 eV in the volume is within the method's error, so even its sign is unsure.", "The remaining notes are on the crystal's structure and ground state.", "The magnetic order is undecided, since the lowest states are too close to rank with confidence.", "The gap depends on the order: in r²SCAN+U and on the same k-points, another state, with opposed spins and no net moment, has a gap that is 0.05 eV wider."]}, "run_times": {"this_property": ["r²SCAN+U relaxation in a fixed cell, 5 runs (36 atoms, 108 k-points, spin-polarised): from 27 s (2 steps) to 53 s (6 steps) on 16 vCPUs (AMD EPYC), summing to 3.3 min.", "r²SCAN+U single point with band energies, 3 runs (36 atoms, 108 k-points, bands at 64 k-points, spin-polarised): 42 to 45 s each on 16 vCPUs (AMD EPYC), summing to 2.2 min.", "Together these used 88 vCPU-minutes."]}}